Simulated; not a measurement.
{"formula": "VFe6Ge", "space_group": "P4/mmm", "property": "magnetic moments under pressure", "method": {"name": "r²SCAN, from cells of slightly less and more volume with the shape and atoms relaxed, at 0 K", "program": "dft", "known_error": "In our tests of r²SCAN on three strongly magnetic metals, the net moment's fall with pressure was within 12% of the measured one in two of them, but three times too small in YFe₂, and in 29 crystals whose d ln m/d ln V was 1 or more, another meta-GGA found no magnetic order in half, and typically differed by a factor of two in the rest."}, "notes": ["The remaining notes are on the crystal's structure and ground state.", "r²SCAN puts the magnetic metals Cr, Fe and Co too low in energy beside many of their compounds, so one that has been made can seem unstable, most of all where that element is among its competing phases.", "r²SCAN can give a metal moments that are too large, or that the real one lacks, and can choose the wrong order."], "structure": {"cell": {"a": 4.087, "c": 5.755}, "sites": [["V", "1a", 0, 0, 0], ["Fe", "1b", 0, 0, 0.5], ["Fe", "1c", 0.5, 0.5, 0], ["Fe", "4i", 0, 0.5, 0.2465], ["Ge", "1d", 0.5, 0.5, 0.5]], "relaxed_in": "r²SCAN", "starting_structure": "a calculated one from the Open Quantum Materials Database"}, "values": {"log_moment_slope_with_log_volume": 1.23, "hydrostatic_bulk_modulus_GPa": 134}, "ground_state": {"method": "r²SCAN", "program": "dft", "energy_above_hull_meV_per_atom": 48, "magnetic_order": "ferrimagnetic"}, "notes_on_the_results": {"notes": ["With 2% less and more volume (steps of 0.02 in ln V), and the shape and atoms relaxed, in the same magnetic order, the pressure changes by +2.84 and −2.52 GPa, which is a bulk modulus of 134 GPa. Each 1% of volume changes a by 0.53% and c by −0.06%.", "The integral of the spin density's size, which is 2.26 μB per atom, changes by −2.47% when squeezed and by +2.45% when stretched, so d ln m/d ln V is 1.23. The net moment changes by −0.284 and +0.294 μB per formula unit."]}, "run_times": {"this_property": ["r²SCAN relaxation in a fixed cell, 7 runs (8 atoms, 864 k-points, spin-polarised): from 13 s (1 step) to 23 s (3 steps) on 16 vCPUs, summing to 2.0 min."]}}